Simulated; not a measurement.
{"formula": "HfTi2Ni3PdAs4", "space_group": "Pm", "property": "relaxed structure and formation energy", "method": {"name": "r²SCAN", "program": "dft", "known_error": "On compounds other than oxides and halides in our tests, it missed measured formation enthalpies by 0.06 eV per atom and volumes by 1.6% on average. Its competing phases and elements may have used any of our builds. Put on one zero, their energies agreed within 0.13 meV per atom in nine of ten, but about one magnetic run in fifty ended in another state."}, "notes": ["A learned potential took the relaxation's first steps, and DFT finished it. No distortion of lower symmetry was looked for, except any that an order of spins or orbitals brings, so the crystal may be unstable against one.", "The values with spin–orbit coupling rest on a further run, with no atom moved. All the others leave it out.", "The hull is built from a list of measured and predicted phases of these elements, in the same method. Most of those were relaxed by a learned potential and then loosely by DFT, which in a few left the potential's cell as it was.", "In our tests the cohesive energies of 22 transition metals missed by 0.4 eV per atom on average, and a compound carries its elements' errors in proportion.", "The states at the Fermi level are averaged over about 0.1 eV.", "A label such as Ti1 counts that element's sites, in the structure's order.", "The formation energy is relative to hcp Hf, ω-Ti (lower in r²SCAN than its usual form), ferromagnetic fcc Ni, fcc Pd (ferromagnetic in r²SCAN, unlike the real metal; the moments lower that metal by about 10 meV per Pd atom) and black As (not its usual form).", "Our list of phases has no other structure of this formula, so none was compared."], "structure": {"cell": {"a": 6.271, "b": 3.762, "c": 7.183, "beta": 90.73}, "sites": [["Hf", "1a", 0, 0, 0], ["Ti", "1b", 0.0693, 0.5, 0.6213], ["Ti", "1b", 0.5606, 0.5, 0.4879], ["Ni", "1a", 0.9033, 0, 0.3679], ["Ni", "1b", 0.1521, 0.5, 0.2574], ["Ni", "1b", 0.6842, 0.5, 0.868], ["Pd", "1a", 0.3885, 0, 0.7491], ["As", "1a", 0.2862, 0, 0.4086], ["As", "1a", 0.7841, 0, 0.6745], ["As", "1b", 0.3013, 0.5, 0.9549], ["As", "1b", 0.7622, 0.5, 0.1915]], "relaxed_in": "r²SCAN", "before_relaxation": {"source": "a calculated one from the Open Quantum Materials Database", "space_group": "Pm", "cell": {"a": 6.265, "b": 3.784, "c": 7.25, "beta": 90.71}, "sites": [["Hf", "1a", 0, 0, 0], ["Ti", "1b", 0.0713, 0.5, 0.621], ["Ti", "1b", 0.5632, 0.5, 0.49], ["Ni", "1a", 0.9026, 0, 0.367], ["Ni", "1b", 0.1544, 0.5, 0.2564], ["Ni", "1b", 0.6863, 0.5, 0.8684], ["Pd", "1a", 0.3886, 0, 0.7487], ["As", "1a", 0.2894, 0, 0.4085], ["As", "1a", 0.7865, 0, 0.6742], ["As", "1b", 0.3026, 0.5, 0.9538], ["As", "1b", 0.7599, 0.5, 0.1918]]}}, "values": {"formation_energy_eV_per_atom": -0.766, "energy_above_hull_meV_per_atom": 20, "cohesive_energy_eV_per_atom": 4.88, "band_gap_eV": 0.0, "states_at_fermi_level_per_eV_per_atom": 0.18, "unenhanced_sommerfeld_coefficient_mJ_per_K2_per_mol_of_atoms": 0.43, "density_g_per_cm3": 8.39, "volume_Å3_per_atom": 15.4, "magnetic_order": "none", "formation_energy_with_spin_orbit_eV_per_atom": -0.765, "band_gap_with_spin_orbit_eV": 0.0, "states_at_fermi_level_with_spin_orbit_per_eV_per_atom": 0.18, "dimensions_of_bonding": 3, "is_polar": true, "nearest_neighbours_Å": {"Ni–As": 2.32, "Pd–As": 2.46, "Ti–As": 2.49, "Hf–As": 2.69}, "neighbours": {"Hf": "5 As (3 at 2.69 and 2 at 2.78 Å), 5 Ni (1 at 2.72, 2 at 2.80 and 2 at 2.88 Å), 1 Pd at 3.05 Å and 2 Ti at 3.34 Å [1 more As at 3.42 Å]", "Ti1": "5 As (2 at 2.63 and 3 at 2.79 Å), 4 Ni (1 at 2.67, 2 at 2.81 and 1 at 3.01 Å), 2 Pd at 2.89 Å, 2 Ti at 3.24 and 3.32 Å and 2 Hf at 3.34 Å [1 more As at 3.62 Å]", "Ti2": "5 As (1 at 2.49, 2 at 2.61 and 2 at 2.69 Å), 4 Ni (1 at 2.83, 2 at 2.99 and 1 at 3.03 Å), 2 Pd at 2.88 Å and 2 Ti at 3.24 and 3.32 Å", "Ni1": "4 As (1 at 2.34, 1 at 2.42 and 2 at 2.43 Å), 2 Ni at 2.58 Å, 1 Hf at 2.72 Å and 4 Ti (2 at 2.81 and 2 at 2.99 Å) [NiAs₄ tetrahedron, angles 102 to 115°]", "Ni2": "4 As (2 at 2.32, 1 at 2.38 and 1 at 2.48 Å), 2 Ni at 2.58 Å, 2 Ti at 2.67 and 3.03 Å and 2 Hf at 2.80 Å [NiAs₄ tetrahedron, angles 103 to 116°]", "Ni3": "4 As (1 at 2.37, 2 at 2.43 and 1 at 2.49 Å), 2 Pd at 2.77 Å, 2 Ti at 2.83 and 3.01 Å and 2 Hf at 2.88 Å", "Pd": "4 As (2 at 2.46, 1 at 2.52 and 1 at 2.54 Å), 2 Ni at 2.77 Å, 4 Ti (2 at 2.88 and 2 at 2.89 Å) and 1 Hf at 3.05 Å", "As1": "3 Ni (2 at 2.32 and 1 at 2.42 Å), 1 Pd at 2.52 Å and 4 Ti (2 at 2.61 and 2 at 2.79 Å)", "As2": "3 Ni (1 at 2.34 and 2 at 2.43 Å), 1 Pd at 2.54 Å, 4 Ti (2 at 2.63 and 2 at 2.69 Å) and 1 Hf at 2.69 Å", "As3": "2 Ni at 2.38 and 2.49 Å, 2 Pd at 2.46 Å, 2 Hf at 2.69 Å and 1 Ti at 2.79 Å", "As4": "4 Ni (1 at 2.37, 2 at 2.43 and 1 at 2.48 Å), 1 Ti at 2.49 Å and 2 Hf at 2.78 Å"}, "shortest_distances_of_other_pairs_Å": {"Hf–Hf": 3.76, "Pd–Pd": 3.76}, "lowest_mixture_of_other_formulas": [{"formula": "Ti3Ni4As4", "space_group": "Pm", "share_of_atoms": 0.667, "formation_energy_eV_per_atom": -0.76, "structure_is_from": "OQMD"}, {"formula": "Hf3Pd4As4", "space_group": "Pm", "share_of_atoms": 0.215, "formation_energy_eV_per_atom": -0.847, "structure_is_from": "OQMD"}, {"formula": "Hf3Ni3As4", "space_group": "I-43d", "share_of_atoms": 0.1, "formation_energy_eV_per_atom": -0.851, "structure_is_from": "Alexandria"}, {"formula": "HfPd5As", "space_group": "P4/mmm", "share_of_atoms": 0.017, "formation_energy_eV_per_atom": -0.684, "structure_is_from": "Alexandria"}, {"formula": "NiPd2As2", "space_group": "Ibam", "share_of_atoms": 0.002, "formation_energy_eV_per_atom": -0.381, "structure_is_by_analogy": true}], "energy_above_that_mixture_meV_per_atom": 20}, "notes_on_the_results": {"notes": ["Through its 5 As, Hf shares edges with 2 Hf, 2 Ti, 5 Ni and 1 Pd, and corners with 4 Ti, 5 Ni and 3 Pd. Through its 5 As, Ti1 shares edges with 2 Hf, 4 Ti, 4 Ni and 2 Pd, and corners with 4 Ti (Ti–As–Ti 134 to 141°), 6 Ni and 2 Pd. Through its 5 As, Ti2 shares edges with 4 Ti, 4 Ni and 2 Pd, and corners with 4 Hf, 4 Ti (Ti–As–Ti 134 to 141°) and 8 Ni. Through its 4 As, Ni1 shares edges with 1 Hf, 4 Ti and 2 Ni, and corners with 3 Hf, 2 Ti, 6 Ni (Ni–As–Ni 102 to 129°) and 2 Pd. Through its 4 As, Ni2 shares edges with 2 Hf, 2 Ti and 2 Ni, and corners with 6 Ti, 4 Ni (Ni–As–Ni 108 to 128°) and 4 Pd. Through its 4 As, Ni3 shares edges with 2 Hf, 2 Ti and 2 Pd, and corners with 2 Hf, 6 Ti and 8 Ni (Ni–As–Ni 102 to 129°). Through its 4 As, Pd shares edges with 1 Hf, 4 Ti and 2 Ni, and corners with 3 Hf, 2 Ti, 6 Ni and 2 Pd (Pd–As–Pd 100°).", "No lower state came from starting with parallel or opposed spins.", "It has no gap, as the valence and conduction bands overlap, by at least 0.23 eV.", "With spin–orbit coupling it has no gap, as the valence and conduction bands overlap by at least 0.20 eV. Without it there is none, as they overlap by at least 0.23 eV. The two overlaps come from different k-points, so a change in them needn't all be the coupling's."]}, "run_times": {"relaxation_and_ground_state": ["The learned potential PET-OMat, first guess at the structure, which DFT may not use (11 atoms): 11 s on 4 vCPUs (AMD EPYC).", "r²SCAN single point, 4 runs (11 atoms): from 22 s (180 k-points, light settings) to 31 s (48 k-points, spin-polarised) on 4 vCPUs (AMD EPYC), summing to 1.8 min.", "r²SCAN single point, 9 runs: from 12 s (11 atoms, 192 k-points, spin-polarised, light settings) to 42 s (22 atoms, 112 k-points, spin-polarised, light settings) on 16 vCPUs (AMD EPYC), summing to 3.7 min.", "r²SCAN relaxation (11 atoms, 216 k-points, 5 steps): 24 s on 16 vCPUs (AMD EPYC).", "r²SCAN single point with band energies, 3 runs (11 atoms, 280 k-points): from 15 s (bands at 25 k-points) to 76 s (bands at 1,165 k-points) on 16 vCPUs (AMD EPYC), summing to 2.1 min.", "r²SCAN single point with density of states (11 atoms, 108 k-points, 864-point k-mesh for the density of states): 22 s on 16 vCPUs (AMD EPYC).", "r²SCAN+SOC single point with density of states (11 atoms, 108 k-points, 864-point k-mesh for the density of states): 1.7 min on 16 vCPUs (AMD EPYC).", "r²SCAN+SOC single point with band energies (11 atoms, 108 k-points, bands at 14 k-points): 29 s on 16 vCPUs (AMD EPYC).", "Together these used 2.5 vCPU-hours."]}}